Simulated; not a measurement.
{"formula": "ErV2Ga4", "space_group": "I4/mmm", "property": "optical response and colour of a metal", "method": {"name": "r²SCAN", "program": "our DFT code", "known_error": "In our tests on 21 metals, its reflectance near 633 nm missed the measured one by 4 percentage points in the median, but by 19 to 28 in copper, TiN and AuAl₂, and in an earlier test by 38 in VN."}, "notes": ["The spectrum is that of independent particles, without local fields or spin–orbit coupling. The free electrons' damping isn't calculated, but taken as 0.1 eV. The transitions between bands are smeared by 0.1 eV, and their lifetimes, which would smooth peaks and dips, are left out.", "A reflectance is a flat surface's at normal incidence, and the colour is that of its mirror reflection in daylight. They and ε are means over polarisations. The film is free-standing and has that mean ε, and the sunlight is AM1.5G. The sphere is far smaller than the wavelength, and a value for a range is a mean over photon energy.", "These are the figures of the magnetic order that is given, and can change much with that order. The plasma energy and colour can be far off if the moments are false. The 4f electrons of Er are held in the core, so every transition from or to them is missing.", "The lowest plasmon is taken as the first energy at which ε₁ rises through zero with an ε₂ under 2, or under 5 if that zero is sharp. The strongest peak of energy loss can lie far higher. Over 8 eV ε₁ often grazes zero, so the plasmon can be many eV wide, and another zero could have counted. Its energy hasn't been tested against measurement.", "The remaining notes are on the crystal's structure and ground state.", "Er is calculated as trivalent, with its 4f electrons held in the core, so their moment and levels are left out. Its PAW file is pslibrary's, regenerated with an added f projector that was set by agreement with VASP."], "caution": "The crystal's structure or ground state is in some doubt; see the notes after the results.", "structure": {"cell": {"a": 6.576, "c": 5.287}, "sites": [["Er", "2a", 0, 0, 0], ["V", "4d", 0, 0.5, 0.25], ["Ga", "8h", 0.3038, 0.3038, 0]], "relaxed_in": "r²SCAN", "starting_structure": "a measured one from the Crystallography Open Database"}, "values": {"unscreened_plasma_energy_of_free_electrons_eV": 2.65, "least_unscreened_plasma_energy_over_polarisations_eV": 2.11, "polarisation_of_plasmon_and_onset": "across c", "lowest_plasmon_eV": 15.5, "interband_onset_eV": null, "reflectance_percent": {"450 nm": 54, "550 nm": 53, "633 nm": 51, "650 nm": 50}, "permittivity_at_633_nm": {"ε1": 14, "ε2": 24}, "interband_ε2": {"0.5 eV": 19, "0.75 eV": 31, "1 eV": 22, "1.25 eV": 20, "1.5 eV": 25, "2 eV": 24, "3 eV": 15, "5 eV": 13}, "colour_CIELAB": {"L*": 78, "a*": -1, "b*": -1, "C*": 1}, "sunlight_absorbed_by_an_opaque_piece_percent": 48, "daylight_through_a_10_nm_film_percent": 18, "width_of_hyperbolic_range_eV": 0.0, "absorption_of_a_small_sphere_in_water_um2_per_um3": {"400 to 700 nm": 11, "700 to 1350 nm": 4.0}, "mean_interband_ε2_from_800_to_2500_nm": 24}, "ground_state": {"method": "r²SCAN", "program": "our DFT code", "energy_above_hull_meV_per_atom": 0, "magnetic_order_without_4f_moments": "antiferromagnetic"}, "notes_on_the_results": {"notes": ["The free electrons' plasma energy is 2.65 eV (2.9 across c and 2.1 along c). The plasmon is given for light polarised across c, where the crystal conducts best. That polarisation's ε₁ first rises through zero at 0.41 eV, but with an ε₂ of 27 that is too damped to count as a plasmon. The lowest zero that is sharp, or has little loss, is the plasmon at 15.50 eV.", "Up to 8 eV, the mean ε₂ of the transitions between bands has local peaks of 32 at 0.7 eV and 26 at 2.1 eV. For light polarised across c, the ε₂ of the transitions between bands is already over 1 at 0.3 eV, the lowest energy that is looked at, so no onset is given. A clear window, in which it stays under 1 just above the plasmon, is looked for only where the plasmon lies under 5 eV.", "At 633 nm, depending on the polarisation, it reflects 48% across c and 57% along c, a contrast of 9 points.", "The absorption of a small sphere of it in water has no strong, clear peak between 0.5 and 5 eV, but rises to 39 μm² per μm³ by 5 eV. The sphere's plasmon needs ε₁ near −3.5 and a small ε₂.", "From 2.55 eV to 3.09 eV, ε₁ is negative for one polarisation and positive for another, and that is the widest of several such stretches. But to count as hyperbolic it has to be larger in size than ε₂ in both, and no such range is 0.05 eV wide. Within that stretch it comes nearest at 2.65 eV, where ε is 3.1 + 21i across c and −3.7 + 25i along c.", "The remaining notes are on the crystal's structure and ground state.", "Only some starts reach its moments, and DFT often gives such a metal moments that the real one lacks, so this one's may not be real."]}, "run_times": {"this_property": ["Our DFT code, r²SCAN single point with independent-particle optics (14 atoms, 384 k-points, 99 empty bands, spin-polarised): 57 min on 16 vCPUs (AMD EPYC)."]}}